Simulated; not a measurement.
{"title": "On α-AlF₃(01-12) with one added AlF₃ unit, Al(CH₃)₃ hands one CH₃ to one Al atom that has 1 already, and leaves with one of the surface's halogen atoms", "sort": "barrier of a ligand exchange", "process": "A model of a step in thermal atomic layer etching. Materials and reagents are varied systematically, so this pair needn't be a known or workable etch.", "equation": "F* + Al(CH₃)₃ → CH₃* + AlF(CH₃)₂", "notation": "A star marks what is bound to the surface. Each gas is the one written molecule, though some would condense or form dimers, as those of Al and Ga do strongly.", "surface": "α-AlF₃(01-12) with one added AlF₃ unit. The reacting atom is the added Al. Before any exchange it has 5 F as neighbours, of which 1 F is terminal. Only paths that hand the ligand to that atom were searched. It already carries 1 CH₃ in place of as many of the surface's F, in the lowest form that a search with the potential and DFT's relaxations found.", "series": [{"series": "On fluorides and fluorinated surfaces, Al(CH₃)₃ hands one CH₃ to a metal atom that has 1 already, and leaves with one of the surface's halogen atoms", "what_changes": "the surface", "here": "α-AlF₃(01-12) with one added AlF₃ unit"}, {"series": "On surfaces of AlF₃, Al(CH₃)₃ hands one CH₃ to a metal atom that has 1 already, and leaves with one of the surface's halogen atoms", "what_changes": "the face or the site", "here": "α-AlF₃(01-12) with one added AlF₃ unit"}, {"series": "On α-AlF₃(01-12) with one added AlF₃ unit, Al(CH₃)₃ hands one CH₃ after another to one Al atom", "what_changes": "the number that the atom has already", "here": 1}], "method": {"slab": "The slab was cut from the crystal, at r²SCAN+rVV10's lattice, as a stoichiometric and nonpolar one whose ending the learned potential PET-MAD chose. Both its sides were relaxed in r²SCAN+rVV10 before its lowest atoms were held. One formula unit was then put on top, in the lowest place that the potential found, as a model of a rough surface. For this record DFT relaxed all but the 56 held atoms of the slab's 199 (Al₄₉CH₃F₁₄₆), in a periodic cell of 13.87 by 13.87 Å at 88° (1.92 nm²) that is 27.5 Å high.", "dft": "Plane-wave PAW DFT, with a cutoff of 570 eV (around which the plane waves fade out), the Γ point alone, Gaussian smearing of 0.02 eV and a dipole correction. Each gas is one molecule in a box, at the same cutoff. Structures were converged on r²SCAN+rVV10's own forces, to 0.03 eV/Å unless a doubt says otherwise, by our optimiser, in which a learned potential only chooses the next point. Each energy is then a single point with a search for lower electronic states, magnetic ones included. The values in HSE06-D3(BJ), rev-vdW-DF2, RPBE and ωB97M-V are such single points on r²SCAN+rVV10's structures, and not those methods' own minima or saddles. RPBE has no dispersion term, so can put a state that dispersion binds, as it does a large adsorbed molecule, far too high.", "search": "Paths were searched with the potential PET-MAD (PET-MAD-S 1.6, learned from r²SCAN without spin), with D3(BJ) added. From 48 choices of reacting atoms it relaxed 224 poses with the bonds half made, tried to climb from 42 of them to saddles, and drove the bonds from 20 other starts, and found 10 paths, repeats included. The choices were of these sorts: Al goes to a bridging F that isn't bonded to that Al atom; Al goes to a bridging F of the same Al atom. 4 of the lowest paths were then tried in DFT. The record gives one that runs downhill from the gas if there is one, and otherwise the lowest, preferring those without side reactions. Each saddle has a negative curvature in DFT, and was followed down on both sides. A lower path, or another reaction altogether, may exist. Any barrier between the gas and the path's start wasn't searched for in DFT. Where a path's products lie above its saddle, it was ranked mostly by their energy in the potential. The potential also searched for deeper bound states, from about 30 starts in which the ligand had already passed. By the potential, none was deep enough for its rise to the products to exceed the path's largest.", "zero_point_terms": "They are harmonic, from the vibrations of 19 atoms at and around the reacting bonds, with all the others held. None is given for a value whose free molecule isn't wholly among those atoms.", "warnings": "The optimiser's points go through the program's interface for dynamics, which can warn of a trajectory's energy whenever the search jumps to an unrelated structure. A real change of electronic state at a given structure shows against its single point, and is then listed as a doubt."}, "known_errors": ["This sort missed our check against the temperatures at which chlorosilanes begin to exchange Cl for F on fluoride powders, which tests only an order. Over 14 cases, the path's highest point over the free reagent in r²SCAN+rVV10 put 16 of 22 like pairs (73%) in the measured order, where the mark was 75% and chance gives 50%. No other reagent or sort of surface was tested. Si(CH₃)₄, which doesn't react, lay above SiCl₄ on 5 of the 5 fluorides that have both values, where the mark was 5 of 6. No single step's measured barrier was found.", "A search with twice the effort and another seed led DFT to a highest saddle or a product over 0.1 eV lower in 8 of 28 repeated cases (by up to 1.19 eV), and to another sort of outcome in 3. On bare oxides alone, it found a lower one in 4 of 7. A finer k-mesh changed 14 cases' energies by 0.003 eV on average (0.4% of their mean size), and by at most 0.01.", "Molecules and crystals passed our check of the changes between like cases, against measured or tabulated enthalpies, which include the vibrations that these energies lack. r²SCAN+rVV10's mean errors, with their shares of the enthalpies' mean size, were 0.17 eV (5%) for 19 sublimations of halides, 0.10 eV (9%) for 13 gaseous dimers and adducts, 0.31 eV (33%) for 9 gas reactions that each exchange two to four F for Cl (half of it from InF₃ alone) and 0.33 eV (35%) for 4 reactions that form gaseous acetylacetonates. In the first two groups its values mostly lie above the enthalpies. On r²SCAN+rVV10's structures the four shares were 4, 8, 50 and 52% in HSE06-D3(BJ); 11, 10, 39 and 46% in rev-vdW-DF2; 43, 42, 41 and 53% in RPBE; 4, 5, 35 and 24% in ωB97M-V.", "Energies are electronic ones, extrapolated to no smearing, with no zero-point, thermal or entropy terms and no spin–orbit coupling. They hold for this slab and coverage, and the slab's size wasn't varied for this case."], "doubts": ["Some of these results are doubtful; see the notes after them."], "reacting_bonds": {"site_and_mechanism": "Al goes to a bridging F of the same Al atom", "bonds_to_form": ["C205–Al193", "Al200–F195"], "bonds_to_break": ["Al200–C205"], "bonds_free_to_break_or_stay": ["F195–Al34", "F195–Al193"]}, "outcome": "Two saddles were found on the path. The step's largest rise is from the path's end to the products apart.", "values": [{"quantity": "barrier", "definition": "The energy of saddle 1 less that of the adsorbed complex. It's the path's largest rise from a minimum to a later saddle. The path itself starts 0.26 eV above the latter, and no barrier between those two was calculated.", "eV": {"r²SCAN+rVV10": 1.76, "HSE06-D3(BJ)": 1.64, "rev-vdW-DF2": 1.48, "RPBE": 1.04, "ωB97M-V": 1.68}, "agreement": "The slab's 4 methods with dispersion span 0.28 eV, or 16% of r²SCAN+rVV10's value.", "zero_point_term_to_add_eV": {"r²SCAN+rVV10": -0.02}}, {"quantity": "saddle's energy from the gas", "definition": "The energy of saddle 1 less that of the reactants apart. It's negative where the saddle lies below the gas's level.", "eV": {"r²SCAN+rVV10": -0.18, "HSE06-D3(BJ)": -0.17, "rev-vdW-DF2": -0.12, "RPBE": 0.5, "ωB97M-V": -0.18}, "agreement": "The slab's 4 methods with dispersion agree on the sign, and span 0.06 eV, or 33% of r²SCAN+rVV10's value. RPBE, without dispersion, has the opposite sign to r²SCAN+rVV10."}, {"quantity": "reverse barrier", "definition": "The energy of saddle 1 less that of the path's end. It's the largest such rise on the way back from the path's end.", "eV": {"r²SCAN+rVV10": 2.47, "HSE06-D3(BJ)": 2.45, "rev-vdW-DF2": 2.37, "RPBE": 2.21, "ωB97M-V": 2.45}, "agreement": "The slab's 4 methods with dispersion span 0.10 eV, or 4% of r²SCAN+rVV10's value.", "zero_point_term_to_add_eV": {"r²SCAN+rVV10": -0.02}}, {"quantity": "largest rise", "definition": "Each method's own largest rise from one state to a later one, between the reactants and the products, among the states that it calculated. In r²SCAN+rVV10 it's from the path's end to the products apart.", "eV": {"r²SCAN+rVV10": 2.99, "HSE06-D3(BJ)": 2.84, "rev-vdW-DF2": 2.6, "RPBE": 1.65, "ωB97M-V": 2.89}, "agreement": "The slab's 4 methods with dispersion span 0.39 eV, or 13% of r²SCAN+rVV10's value."}, {"quantity": "adsorption energy", "definition": "The energy of the adsorbed complex less that of the reactants apart. It's negative where the gas binds. That state is a chemically bound adduct, with Al200–F180 formed. Only places near the reacting sites were searched.", "eV": {"r²SCAN+rVV10": -1.94, "HSE06-D3(BJ)": -1.82, "rev-vdW-DF2": -1.6, "RPBE": -0.54, "ωB97M-V": -1.86}, "agreement": "The slab's 4 methods with dispersion agree on the sign, and span 0.34 eV, or 18% of r²SCAN+rVV10's value. RPBE, without dispersion, has the same sign as r²SCAN+rVV10."}, {"quantity": "reaction energy", "definition": "The energy of the products apart less that of the reactants apart. It's negative where the step releases energy. The surface after was relaxed from this path's end, and may not be in its lowest form.", "eV": {"r²SCAN+rVV10": 0.34, "HSE06-D3(BJ)": 0.21, "rev-vdW-DF2": 0.11, "RPBE": -0.06, "ωB97M-V": 0.26}, "agreement": "The slab's 4 methods with dispersion agree on the sign, and span 0.23 eV, or 68% of r²SCAN+rVV10's value. RPBE, without dispersion, has the opposite sign to r²SCAN+rVV10."}, {"quantity": "reaction energy before anything leaves", "definition": "The energy of the path's end less that of the reactants apart.", "eV": {"r²SCAN+rVV10": -2.65, "HSE06-D3(BJ)": -2.63, "rev-vdW-DF2": -2.49, "RPBE": -1.71, "ωB97M-V": -2.64}, "agreement": "The slab's 4 methods with dispersion agree on the sign, and span 0.16 eV, or 6% of r²SCAN+rVV10's value. RPBE, without dispersion, has the same sign as r²SCAN+rVV10."}, {"quantity": "desorption energy of what leaves", "definition": "The energy of the products apart less that of the path's end. It includes the surface's relaxation afterwards, and no barrier to it was searched for.", "eV": {"r²SCAN+rVV10": 2.99, "HSE06-D3(BJ)": 2.84, "rev-vdW-DF2": 2.6, "RPBE": 1.65, "ωB97M-V": 2.89}, "agreement": "The slab's 4 methods with dispersion agree on the sign, and span 0.39 eV, or 13% of r²SCAN+rVV10's value. RPBE, without dispersion, has the same sign as r²SCAN+rVV10."}], "rate_constants": {"about": "log₁₀ of rates in s⁻¹ over one saddle at one site, by harmonic transition-state theory. Each takes its method's energies, and r²SCAN+rVV10's quantum vibrations of the atoms that the zero-point terms cover, with those under 50 cm⁻¹ raised to that. The spread is that of the methods with dispersion. It isn't the whole error, since tunnelling, other paths, anharmonic motion and the other atoms' entropy are left out. None is given where a barrier is too low for the theory, or from a molecule that the method binds by under 3kT. They haven't been checked against measurements, and aren't rates of growth or etching.", "tables": [{"of": "From the adsorbed complex over saddle 1. The molecule can desorb instead, so this doesn't rank gases by how readily they react. The products lie above this saddle, so the whole step can be far slower.", "rates": [{"celsius": 150, "log10_per_second": {"r²SCAN+rVV10": -7.9, "HSE06-D3(BJ)": -6.5, "rev-vdW-DF2": -4.6, "RPBE": 0.7, "ωB97M-V": -6.9}, "spread_in_decades": 3.3}, {"celsius": 250, "log10_per_second": {"r²SCAN+rVV10": -3.9, "HSE06-D3(BJ)": -2.8, "rev-vdW-DF2": -1.2, "RPBE": 3.1, "ωB97M-V": -3.1}, "spread_in_decades": 2.7}, {"celsius": 350, "log10_per_second": {"r²SCAN+rVV10": -1.2, "HSE06-D3(BJ)": -0.2, "rev-vdW-DF2": 1.1, "RPBE": 4.7, "ωB97M-V": -0.5}, "spread_in_decades": 2.3}]}, {"of": "Backwards from the path's end over saddle 1. The molecule can desorb instead, so this doesn't rank gases by how readily they react.", "rates": [{"celsius": 150, "log10_per_second": {"r²SCAN+rVV10": -16.7, "HSE06-D3(BJ)": -16.5, "rev-vdW-DF2": -15.5, "RPBE": -13.6, "ωB97M-V": -16.5}, "spread_in_decades": 1.2}, {"celsius": 250, "log10_per_second": {"r²SCAN+rVV10": -11.1, "HSE06-D3(BJ)": -11.0, "rev-vdW-DF2": -10.2, "RPBE": -8.6, "ωB97M-V": -11.0}, "spread_in_decades": 0.9}, {"celsius": 350, "log10_per_second": {"r²SCAN+rVV10": -7.3, "HSE06-D3(BJ)": -7.2, "rev-vdW-DF2": -6.5, "RPBE": -5.2, "ωB97M-V": -7.2}, "spread_in_decades": 0.8}]}]}, "notes": ["Where two minima follow each other on the path, the saddle between them wasn't located. They can differ in conformation or in bonding."], "states": {"about": "All of these are r²SCAN+rVV10's, unless a key names another method. An atom's number is its place in the cell, and a bonded neighbour is any atom within about 1.3 times the sum of the covalent radii, which at a saddle can be a mere contact. Energies count from the surface before the step, with any arriving gas far away. An imaginary wavenumber is from DFT's curvature along a direction that the optimiser's model gave, so its size is a lower limit. Stiff vibrations are the harmonic ones above 1300 cm⁻¹, of the atoms around the reacting bonds alone. A slab's gap and edges are those of the whole thin slab at its k-points, surface states and underside included, so they aren't the material's own. Where a molecule has no bound empty level, its LUMO is a state of its box. The dipole is the whole cell's, and is positive where its positive end is on top. A bond is called parted once it's over a fifth longer than at first, so its atoms can still be bonded neighbours.", "in_order": [{"state": "the surface before the step", "is": "a minimum", "lengths_Å": {"F195–Al34": 1.82, "F195–Al193": 1.88}, "bonded_neighbours_Å": {"Al34": "F149 1.78, F150 1.78, F174 1.80, F151 1.81, F195 1.82, F153 1.82", "Al193": "F181 1.85, F194 1.88, F195 1.88, F183 1.89, C196 1.91", "F195": "Al34 1.82, Al193 1.88"}, "bader_charges_e": {"Al34": 2.66, "Al193": 2.55, "F195": -0.89}, "gap_eV": {"r²SCAN+rVV10": 5.41, "HSE06-D3(BJ)": 6.38}, "band_edges_from_the_vacuum_eV": {"r²SCAN+rVV10": {"highest_filled": -8.26, "lowest_empty": -2.85}, "HSE06-D3(BJ)": {"highest_filled": -8.98, "lowest_empty": -2.6}}, "dipole_e_Å": 0.62}, {"state": "the arriving gas", "is": "a molecule of AlC₃H₉", "lengths_Å": {"Al200–C205": 1.95}, "stiff_vibrations_per_cm": [1442, 1447, 3005, 3070, 3099], "bonded_neighbours_Å": {"Al200": "C201 1.95, C205 1.95, C209 1.95", "C205": "H207 1.09, H206 1.09, H208 1.10, Al200 1.95"}, "bader_charges_e": {"Al200": 2.35, "C205": -0.75}, "homo_lumo_gap_eV": {"r²SCAN+rVV10": 5.76, "HSE06-D3(BJ)": 6.42}}, {"state": "the adsorbed complex", "is": "a minimum off the path, the lowest that was found with the gas whole, which may lie at another site", "energy_eV": -1.94, "lengths_Å": {"Al200–C205": 1.95, "Al200–F180": 1.83, "C209–Al31": 2.03}, "stiff_vibrations_per_cm": [1460, 1461, 2994, 3068, 3084], "bonded_neighbours_Å": {"Al31": "F141 1.80, F143 1.82, F140 1.83, F142 1.87, F144 1.88, C209 2.03", "F180": "Al36 1.79, Al200 1.83", "Al200": "F180 1.83, C201 1.94, C205 1.95, C209 2.26, H212 1.99", "C205": "H208 1.09, H207 1.09, H206 1.10, Al200 1.95", "C209": "H211 1.09, H210 1.09, H212 1.10, Al31 2.03, Al200 2.26"}, "bader_charges_e": {"Al31": 2.62, "F180": -0.91, "Al200": 2.42, "C205": -0.76, "C209": -0.77, "sum over the atoms from the gas": 0.14}, "gap_eV": {"r²SCAN+rVV10": 4.88, "HSE06-D3(BJ)": 5.78}, "dipole_e_Å": 1.23, "other_bonds_since_the_reactants": "Al31–C209, F180–Al200 and Al200–H212 formed"}, {"state": "the path's start", "is": "a minimum", "energy_eV": -1.68, "lengths_Å": {"C205–Al193": 5.97, "Al200–F195": 5.36, "Al200–C205": 1.94, "F195–Al34": 1.82, "F195–Al193": 1.88}, "other_bonds_since_the_reactants": "Al16–C201 and F180–Al200 formed"}, {"state": "saddle 1", "is": "a saddle", "energy_eV": -0.18, "lengths_Å": {"C205–Al193": 2.72, "Al200–F195": 3.84, "Al200–C205": 2.04, "F195–Al34": 1.85, "F195–Al193": 1.79}, "angles_deg": {"Al200–C205–Al193": 142, "F195–Al193–C205": 73, "C205–Al200–F195": 44, "Al34–F195–Al200": 114, "Al193–F195–Al200": 100}, "imaginary_wavenumber_per_cm": 173, "stiff_vibrations_per_cm": [1453, 1463, 3007, 3119, 3141], "bonded_neighbours_Å": {"Al34": "F174 1.76, F150 1.78, F151 1.79, F149 1.80, F153 1.83, F195 1.85", "Al193": "F181 1.75, F195 1.79, F194 2.29, C196 1.91", "F195": "Al193 1.79, Al34 1.85", "Al200": "F180 1.92, C201 1.95, C209 1.96, C205 2.04", "C205": "H208 1.09, H207 1.09, H206 1.09, Al200 2.04"}, "bader_charges_e": {"Al34": 2.66, "Al193": 2.48, "F195": -0.9, "Al200": 2.42, "C205": -0.69}, "gap_eV": {"r²SCAN+rVV10": 3.58, "HSE06-D3(BJ)": 4.47}, "dipole_e_Å": 0.69, "other_bonds_since_the_reactants": "F180–Al200 formed, and F183–Al193 and Al193–F194 parted"}, {"state": "intermediate 1", "is": "a minimum", "energy_eV": -1.15, "lengths_Å": {"C205–Al193": 2.0, "Al200–F195": 3.76, "Al200–C205": 2.42, "F195–Al34": 1.81, "F195–Al193": 1.8}, "other_bonds_since_the_reactants": "F180–Al200 formed, and F183–Al193 and Al193–F194 parted"}, {"state": "intermediate 2", "is": "a minimum", "energy_eV": -1.15, "lengths_Å": {"C205–Al193": 2.03, "Al200–F195": 3.07, "Al200–C205": 2.25, "F195–Al34": 1.83, "F195–Al193": 1.77}, "other_bonds_since_the_reactants": "F180–Al200 formed, and F183–Al193 and Al193–F194 parted"}, {"state": "saddle 2", "is": "a saddle", "energy_eV": -0.73, "lengths_Å": {"C205–Al193": 1.95, "Al200–F195": 2.27, "Al200–C205": 2.94, "F195–Al34": 1.98, "F195–Al193": 1.93}, "angles_deg": {"Al200–C205–Al193": 78, "F195–Al193–C205": 108, "C205–Al200–F195": 73, "Al34–F195–Al200": 137, "Al193–F195–Al200": 98}, "imaginary_wavenumber_per_cm": 75, "stiff_vibrations_per_cm": [1445, 1452, 2973, 3077, 3141], "bonded_neighbours_Å": {"Al34": "F150 1.77, F174 1.77, F153 1.80, F151 1.80, F149 1.81, F195 1.98", "Al193": "F181 1.78, F195 1.93, C196 1.91, C205 1.95", "F195": "Al193 1.93, Al34 1.98, Al200 2.27", "Al200": "F180 1.81, F195 2.27, C209 1.93, C201 1.94", "C205": "H207 1.09, H206 1.09, H208 1.10, Al193 1.95"}, "bader_charges_e": {"Al34": 2.66, "Al193": 2.46, "F195": -0.94, "Al200": 2.4, "C205": -0.8}, "gap_eV": {"r²SCAN+rVV10": 4.81, "HSE06-D3(BJ)": 5.69}, "dipole_e_Å": 1.09, "other_bonds_since_the_reactants": "F180–Al200 formed, and F183–Al193 and Al193–F194 parted"}, {"state": "the path's end", "is": "a minimum", "energy_eV": -2.65, "lengths_Å": {"C205–Al193": 1.94, "Al200–F195": 1.81, "Al200–C205": 6.07, "F195–Al34": 1.79, "F195–Al193": 4.17}, "stiff_vibrations_per_cm": [1449, 1459, 3007, 3080, 3091], "bonded_neighbours_Å": {"Al34": "F174 1.77, F150 1.78, F195 1.79, F151 1.81, F153 1.82, F149 1.83", "Al193": "F194 1.81, F181 1.85, C196 1.93, C205 1.94", "F195": "Al34 1.79, Al200 1.81", "Al200": "F195 1.81, F180 1.85, C209 1.93, C201 1.94", "C205": "H208 1.09, H207 1.09, H206 1.10, Al193 1.94"}, "bader_charges_e": {"Al34": 2.66, "Al193": 2.46, "F195": -0.91, "Al200": 2.46, "C205": -0.76}, "gap_eV": {"r²SCAN+rVV10": 4.23, "HSE06-D3(BJ)": 5.13}, "dipole_e_Å": 0.74, "other_bonds_since_the_reactants": "F180–Al200 formed, and F183–Al193 parted"}, {"state": "the surface after the step", "is": "a minimum", "lengths_Å": {"C205–Al193": 1.94}, "stiff_vibrations_per_cm": [1451, 1460, 3009, 3082, 3096], "bonded_neighbours_Å": {"Al34": "F151 1.72, F174 1.75, F150 1.75, F149 1.76, F153 1.78", "Al193": "F194 1.81, F181 1.86, C196 1.93, C205 1.94", "C205": "H208 1.09, H207 1.09, H206 1.10, Al193 1.94"}, "bader_charges_e": {"Al34": 2.66, "Al193": 2.46, "C205": -0.77}, "gap_eV": {"r²SCAN+rVV10": 4.15, "HSE06-D3(BJ)": 5.04}, "band_edges_from_the_vacuum_eV": {"r²SCAN+rVV10": {"highest_filled": -7.19, "lowest_empty": -3.04}, "HSE06-D3(BJ)": {"highest_filled": -7.83, "lowest_empty": -2.79}}, "dipole_e_Å": 0.41, "other_bonds_since_the_reactants": "F183–Al193 parted"}, {"state": "the leaving gas", "is": "a molecule of AlC₂H₆F", "lengths_Å": {"Al200–F195": 1.66}, "bonded_neighbours_Å": {"F195": "Al200 1.66", "Al200": "F195 1.66, C201 1.94, C209 1.94"}, "bader_charges_e": {"F195": -0.89, "Al200": 2.41}, "homo_lumo_gap_eV": {"r²SCAN+rVV10": 6.16, "HSE06-D3(BJ)": 6.67}}]}, "structures": {"about": "Positions in Å of the reacting groups and the atoms that hold them, with the vacuum along +z. The minima and saddles are r²SCAN+rVV10's. The slab is periodic in its plane, so two bonded atoms may be printed a cell apart.", "the path's start": "Al16 10.95 3.81 14.94; Al34 3.98 3.78 14.75; F149 5.73 4.07 15.01; F150 3.73 5.51 15.09; F151 4.01 4.15 12.98; F153 4.38 2.05 14.34; F174 2.26 3.43 14.45; F180 7.69 4.05 16.66; F181 3.52 0.83 16.40; F183 1.06 3.37 16.56; Al193 2.28 2.05 17.06; F194 1.08 0.78 16.41; F195 3.58 3.26 16.44; C196 2.31 2.00 18.98; Al200 8.66 3.54 18.14; C201 10.60 3.61 16.93; H202 11.41 3.52 17.64; H203 10.03 2.67 16.91; H204 10.09 4.57 17.08; C205 8.07 1.72 18.50; H206 6.98 1.68 18.56; H207 8.40 1.01 17.74; H208 8.45 1.35 19.45; C209 8.65 5.04 19.37; H210 7.69 5.15 19.87; H211 9.41 4.92 20.15; H212 8.87 5.99 18.87", "saddle 1": "Al16 10.87 3.91 14.55; Al34 3.94 3.79 14.70; F149 5.71 4.07 14.60; F150 3.75 5.52 15.10; F151 3.71 4.14 12.95; F153 4.35 2.04 14.34; F174 2.21 3.43 14.76; F180 7.19 4.07 16.63; F181 3.76 0.68 16.43; F183 0.46 4.16 16.50; Al193 2.99 1.94 17.37; F194 1.28 0.76 16.41; F195 3.77 3.27 16.46; C196 1.89 2.19 18.90; Al200 7.01 3.63 18.49; C201 8.76 2.83 18.83; H202 8.85 2.47 19.86; H203 9.00 1.98 18.18; H204 9.56 3.57 18.69; C205 5.45 2.33 18.47; H206 4.58 2.98 18.63; H207 5.46 1.83 17.50; H208 5.50 1.58 19.26; C209 6.50 5.40 19.15; H210 5.66 5.83 18.58; H211 6.18 5.39 20.20; H212 7.32 6.13 19.09", "saddle 2": "Al16 10.93 3.91 14.49; Al34 4.04 3.83 14.70; F149 5.79 4.12 14.33; F150 3.91 5.53 15.16; F151 3.63 4.14 12.98; F153 4.31 2.09 14.32; F174 2.34 3.55 15.13; F180 7.11 4.34 16.41; F181 3.61 0.87 16.41; F183 0.15 4.42 16.38; Al193 3.57 2.12 17.68; F194 0.97 0.14 16.39; F195 4.58 3.29 16.53; C196 1.91 2.89 18.23; Al200 6.38 3.60 17.89; C201 7.70 2.22 18.23; H202 7.74 1.95 19.28; H203 7.53 1.28 17.69; H204 8.69 2.56 17.93; C205 4.79 1.40 19.02; H206 5.20 2.04 19.80; H207 5.57 0.71 18.69; H208 4.04 0.78 19.54; C209 5.48 5.00 18.87; H210 5.12 5.78 18.20; H211 4.63 4.64 19.45; H212 6.17 5.47 19.58", "the path's end": "Al16 10.91 3.90 14.53; Al34 4.04 3.85 14.72; F149 5.80 4.15 14.32; F150 3.83 5.59 15.06; F151 3.64 4.13 12.97; F153 4.31 2.09 14.35; F174 2.33 3.54 15.08; F180 7.10 4.17 16.50; F181 3.53 0.76 16.42; F183 0.26 4.27 16.50; Al193 2.26 0.29 17.67; F194 0.97 0.13 16.41; F195 4.53 3.56 16.41; C196 1.96 1.91 18.67; Al200 5.77 3.76 17.72; C201 6.20 1.98 18.36; H202 5.70 1.75 19.31; H203 5.90 1.19 17.66; H204 7.27 1.86 18.55; C205 2.76 -1.49 18.26; H206 3.84 -1.66 18.18; H207 2.26 -2.26 17.67; H208 2.50 -1.68 19.30; C209 5.39 5.38 18.69; H210 5.10 6.21 18.04; H211 4.56 5.23 19.39; H212 6.25 5.71 19.28"}, "notes_on_the_results": {"doubts": ["The highest saddle lies 0.8 eV above the top of the potential's best path. Either the potential is that far off here, or DFT has lost a lower route.", "The barrier counts from a state in which one of the gas's ligands is also bonded to another metal atom than the reacting one, and so includes its release from there.", "In the adsorbed complex, from which the barrier counts, the gas is bonded to Al31 and F180 and not to the reacting site. In r²SCAN+rVV10 0.26 eV of that value is its move from there to the path's start."]}, "run_times": ["search for low forms with the learned potential PET-MAD and D3(BJ), 2 runs (199 to 202 atoms): 2,636 to 2,859 s each on 16 vCPUs (AMD EPYC, Intel Xeon).", "r²SCAN+rVV10 relaxation, with the learned potential PET-MAD choosing the steps, 11 runs (196 to 212 atoms): 115 to 433 s each on 16 vCPUs (AMD EPYC, Intel Xeon).", "r²SCAN+rVV10 single point, with a search for lower electronic states, 17 runs (196 to 212 atoms): 101 to 397 s each on 16 vCPUs (AMD EPYC, AMD EPYC 9755, Intel Xeon, Intel Xeon 6975P-C).", "search for a molecule's low forms with the learned potential OrbMol-v2, 2 runs (10 to 13 atoms): 18 s each on 8 vCPUs (AMD EPYC).", "search for the step's paths with the learned potential PET-MAD and D3(BJ) (212 atoms): 16,018 s on 16 vCPUs (AMD EPYC).", "r²SCAN+rVV10 relaxation of a molecule in the DFT code, with the learned potential PET-MAD choosing the steps, 3 runs (10 to 13 atoms): 21 to 333 s each on 8 vCPUs (AMD EPYC, Intel Xeon).", "r²SCAN+rVV10 single point of a molecule in the DFT code, with a search for lower electronic states, 5 runs (10 to 13 atoms): 26 to 231 s each on 8 vCPUs (AMD EPYC, Intel Xeon).", "r²SCAN+rVV10 search for saddles and their ends in the DFT code, with the learned potential PET-MAD choosing the steps (212 atoms): 4,729 s on 16 vCPUs (Intel Xeon).", "rev-vdW-DF2 single point of a molecule in the DFT code, with a search for lower electronic states, 4 runs (10 to 13 atoms): 19 to 304 s each on 8 vCPUs (AMD EPYC, Intel Xeon).", "RPBE single point of a molecule in the DFT code, with a search for lower electronic states, 4 runs (10 to 13 atoms): 11 to 237 s each on 8 vCPUs (AMD EPYC, Intel Xeon).", "HSE06-D3(BJ) single point of a molecule in the DFT code, with a search for lower electronic states, 4 runs (10 to 13 atoms): 17 to 46 s each on 8 vCPUs (AMD EPYC).", "ωB97M-V single point of a molecule in the DFT code, with a search for lower electronic states, 2 runs (10 to 13 atoms): 118 to 489 s each on 8 vCPUs (AMD EPYC, Intel Xeon).", "rev-vdW-DF2 single point, with a search for lower electronic states, 4 runs (196 to 202 atoms): 75 to 168 s each on 16 vCPUs (AMD EPYC).", "RPBE single point, with a search for lower electronic states, 4 runs (196 to 202 atoms): 74 to 93 s each on 16 vCPUs (AMD EPYC, Intel Xeon).", "HSE06-D3(BJ) single point, with a search for lower electronic states (199 atoms): 19 s on one H100.", "ωB97M-V single point, with a search for lower electronic states (199 atoms): 46 s on one H100.", "rev-vdW-DF2 single points on 5 structures in the DFT code, with a search for lower electronic states (212 atoms): 443 s on 16 vCPUs (AMD EPYC).", "RPBE single points on 5 structures in the DFT code, with a search for lower electronic states (212 atoms): 712 s on 16 vCPUs (Intel Xeon).", "HSE06-D3(BJ) single points on 5 structures in the DFT code, with a search for lower electronic states (212 atoms): 100 s on one H100.", "ωB97M-V single points on 5 structures in the DFT code, with a search for lower electronic states (212 atoms): 249 s on one H100.", "r²SCAN+rVV10 force constants by finite differences in the DFT code, 6 runs (199 to 212 atoms): 1,169 to 6,459 s each on 16 vCPUs (AMD EPYC, Intel Xeon).", "r²SCAN+rVV10 force constants by finite differences in the DFT code, 2 runs (10 to 13 atoms): 297 to 566 s each on 8 vCPUs (AMD EPYC, Intel Xeon).", "search for bound states with the learned potential PET-MAD and D3(BJ) (212 atoms): 576 s on 16 vCPUs (Intel Xeon).", "HSE06-D3(BJ) single point, with a search for lower electronic states, 3 runs (196 to 202 atoms): 17 to 22 s each on one H200.", "ωB97M-V single point, with a search for lower electronic states, 3 runs (196 to 202 atoms): 52 to 60 s each on one H200.", "r²SCAN+rVV10 relaxation of a molecule in the DFT code, with the learned potential OrbMol-v2 choosing the steps, 2 runs (10 to 13 atoms): 20 to 28 s each on 16 vCPUs (AMD EPYC).", "a run of the DFT code that needed more memory, 2 runs (10 to 13 atoms): 31 to 49 s each on 8 vCPUs (AMD EPYC).", "ωB97M-V single point of a molecule in the DFT code, with a search for lower electronic states, 2 runs (10 to 13 atoms): 19 s each on one H200."]}